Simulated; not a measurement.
{"formula": "Rb2SrP2O7", "space_group": "C2/c", "property": "Raman spectrum", "method": {"name": "harmonic modes at Γ, from force constants, Born charges and Raman tensors by perturbation theory in r²SCAN, with Placzek's formula for a powder's areas at 532 nm and 300 K, off resonance", "program": "The DFT code, with our own scripts for the modes, their symmetries and their areas", "known_error": "In our tests on 40 insulators, half of 110 measured Raman lines were met within 1.4%, and nine in ten within 7%; the line of largest area was the one that is measured strongest in 8 of 10 crystals (whose spectra we took from memory), and no efficiency was set against a measured one."}, "notes": ["Strongest means of largest area. Widths aren't calculated, and a narrow line may stand taller.", "Only a few kinds of bond are examined in naming a mode's motion, so it may also stretch others.", "The remaining notes are on the crystal's structure and ground state.", "The gap in r²SCAN is typically 20 to 30% too narrow, by our tests."], "values": {"lines_allowed_by_symmetry": 33, "strongest_line_cm-1": 1026, "strongest_line_percent_of_area": 34, "strongest_line_efficiency_1e-9_per_cm_per_sr": 38, "total_efficiency_1e-9_per_cm_per_sr": 110, "lines": [{"frequency_cm-1": 50, "symmetry": "Bg", "area_percent_of_strongest": null, "kinetic_energy_and_motion": "Rb 64%, O 32%"}, {"frequency_cm-1": 60, "symmetry": "Ag", "area_percent_of_strongest": 7, "kinetic_energy_and_motion": "Rb 95%"}, {"frequency_cm-1": 63, "symmetry": "Bg", "area_percent_of_strongest": 1, "kinetic_energy_and_motion": "Rb 92%"}, {"frequency_cm-1": 69, "symmetry": "Ag", "area_percent_of_strongest": 5, "kinetic_energy_and_motion": "Rb 80%"}, {"frequency_cm-1": 77, "symmetry": "Ag", "area_percent_of_strongest": 5, "kinetic_energy_and_motion": "Rb 77%, O 17%"}, {"frequency_cm-1": 81, "symmetry": "Bg", "area_percent_of_strongest": 5, "kinetic_energy_and_motion": "Rb 55%, O 34%"}, {"frequency_cm-1": 90, "symmetry": "Bg", "area_percent_of_strongest": 5, "kinetic_energy_and_motion": "O 64%, Rb 33%"}, {"frequency_cm-1": 105, "symmetry": "Ag", "area_percent_of_strongest": 5, "kinetic_energy_and_motion": "O 62%, Rb 23%, P 15%; turns P₂O₇ groups"}, {"frequency_cm-1": 111, "symmetry": "Bg", "area_percent_of_strongest": 4, "kinetic_energy_and_motion": "O 62%, Rb 22%, P 16%"}, {"frequency_cm-1": 129, "symmetry": "Bg", "area_percent_of_strongest": "<1", "kinetic_energy_and_motion": "O 63%, Rb 19%, P 18%"}, {"frequency_cm-1": 147, "symmetry": "Ag", "area_percent_of_strongest": "<1", "kinetic_energy_and_motion": "O 74%"}, {"frequency_cm-1": 160, "symmetry": "Bg", "area_percent_of_strongest": "<1", "kinetic_energy_and_motion": "O 69%, P 22%"}, {"frequency_cm-1": 167, "symmetry": "Ag", "area_percent_of_strongest": 2, "kinetic_energy_and_motion": "O 76%"}, {"frequency_cm-1": 181, "symmetry": "Bg", "area_percent_of_strongest": "<1", "kinetic_energy_and_motion": "O 74%, P 21%"}, {"frequency_cm-1": 220, "symmetry": "Ag", "area_percent_of_strongest": 6, "kinetic_energy_and_motion": "O 92%; bends P₂O₇ groups"}, {"frequency_cm-1": 320, "symmetry": "Ag", "area_percent_of_strongest": 17, "kinetic_energy_and_motion": "O 82%, P 18%; bends P₂O₇ groups"}, {"frequency_cm-1": 332, "symmetry": "Bg", "area_percent_of_strongest": 5, "kinetic_energy_and_motion": "O 91%; bends P₂O₇ groups"}, {"frequency_cm-1": 346, "symmetry": "Ag", "area_percent_of_strongest": 14, "kinetic_energy_and_motion": "O 92%; bends P₂O₇ groups"}, {"frequency_cm-1": 411, "symmetry": "Bg", "area_percent_of_strongest": 3, "kinetic_energy_and_motion": "O 100%; bends P₂O₇ groups"}, {"frequency_cm-1": 458, "symmetry": "Ag", "area_percent_of_strongest": 6, "kinetic_energy_and_motion": "O 94%; bends P₂O₇ groups"}, {"frequency_cm-1": 513, "symmetry": "Ag", "area_percent_of_strongest": 8, "kinetic_energy_and_motion": "O 73%, P 27%; bends P₂O₇ groups"}, {"frequency_cm-1": 513, "symmetry": "Bg", "area_percent_of_strongest": 11, "kinetic_energy_and_motion": "O 76%, P 24%; bends P₂O₇ groups"}, {"frequency_cm-1": 553, "symmetry": "Bg", "area_percent_of_strongest": "<1", "kinetic_energy_and_motion": "O 70%, P 29%; bends P₂O₇ groups"}, {"frequency_cm-1": 562, "symmetry": "Bg", "area_percent_of_strongest": 2, "kinetic_energy_and_motion": "O 72%, P 27%; bends P₂O₇ groups"}, {"frequency_cm-1": 602, "symmetry": "Ag", "area_percent_of_strongest": "<1", "kinetic_energy_and_motion": "O 77%, P 23%; bends P₂O₇ groups"}, {"frequency_cm-1": 706, "symmetry": "Ag", "area_percent_of_strongest": 37, "kinetic_energy_and_motion": "P 50%, O 50%; stretches P–O symmetrically"}, {"frequency_cm-1": 945, "symmetry": "Bg", "area_percent_of_strongest": 3, "kinetic_energy_and_motion": "O 78%, P 22%; stretches P–O antisymmetrically"}, {"frequency_cm-1": 990, "symmetry": "Bg", "area_percent_of_strongest": "<1", "kinetic_energy_and_motion": "O 97%; stretches P–O symmetrically"}, {"frequency_cm-1": 1026, "symmetry": "Ag", "area_percent_of_strongest": 100, "kinetic_energy_and_motion": "O 83%, P 17%; stretches P–O symmetrically"}, {"frequency_cm-1": 1096, "symmetry": "Ag", "area_percent_of_strongest": 12, "kinetic_energy_and_motion": "O 56%, P 44%; stretches P–O antisymmetrically"}, {"frequency_cm-1": 1098, "symmetry": "Bg", "area_percent_of_strongest": 3, "kinetic_energy_and_motion": "O 56%, P 44%; stretches P–O antisymmetrically"}, {"frequency_cm-1": 1131, "symmetry": "Bg", "area_percent_of_strongest": 17, "kinetic_energy_and_motion": "O 56%, P 44%; stretches P–O antisymmetrically"}, {"frequency_cm-1": 1136, "symmetry": "Ag", "area_percent_of_strongest": 6, "kinetic_energy_and_motion": "O 55%, P 45%; stretches P–O antisymmetrically"}], "optical_modes_by_where_symmetry_allows_them": {"Raman": "16Ag + 17Bg", "infrared": "18Au + 18Bu"}, "mean_electronic_permittivity": 2.47}, "structure": {"cell": {"a": 10.293, "b": 5.884, "c": 13.477, "beta": 107.02}, "sites": [["Rb", "8f", 0.149, 0.2182, 0.6664], ["Sr", "4c", 0.25, 0.25, 0], ["P", "8f", 0.0268, 0.2743, 0.3648], ["O", "4e", 0, 0.1575, 0.25], ["O", "8f", 0.1007, 0.5023, 0.8643], ["O", "8f", 0.115, 0.3058, 0.1234], ["O", "8f", 0.1103, 0.0943, 0.4357]], "relaxed_in": "r²SCAN", "starting_structure": "a measured one from the Crystallography Open Database"}, "ground_state": {"method": "r²SCAN", "program": "dft", "energy_above_hull_meV_per_atom": 0, "magnetic_order": "none"}, "notes_on_the_results": {"notes": ["Its lines under 50 cm⁻¹ aren't counted among the strongest, in the shares or in the efficiencies. They lie close to the laser's own line, and their areas go nearly as the inverse square of an unsure frequency. As calculated, and in percent of the strongest line above 50 cm⁻¹, the area is 2 at 50 cm⁻¹.", "In the vibration at 1026 cm⁻¹, with the largest move of an atom taken as 0.1 Å, the first-order changes of length include −0.05 to +0.12 Å for P–O (1.51 to 1.64 Å long, and changing most at 1.52), −0.08 to −0.07 Å for Sr–O (2.48 to 2.50 Å long, and changing most at 2.48) and −0.05 to +0.01 Å for Rb–O (2.86 to 3.35 Å long, and changing most at 3.31).", "For the three strongest lines above 50 cm⁻¹, the sites with at least 15% of the kinetic energy are: O3 (34%), O2 (28%), O4 (21%) and P (17%) in the Ag line at 1026 cm⁻¹; P (50%) and O1 (24%) in the Ag line at 706 cm⁻¹; O4 (64%) and P (18%) in the Ag line at 320 cm⁻¹. An element's sites are numbered in the structure's order.", "A separate calculation of its harmonic spectrum, by frozen waves, found no imaginary mode at its own wavevectors."]}, "run_times": {"this_property": ["r²SCAN DFPT Γ-point phonons, permittivity and Born charges with their ground state (24 atoms, 30 k-points, further k-points of its own for the field's response): 1.9 min on 16 vCPUs (Intel Xeon).", "r²SCAN DFPT Raman tensors and χ⁽²⁾ with their ground state (24 atoms, 18 k-points, 32-point k-mesh for the density and further k-points of its own for the field's response): 83 s on 16 vCPUs (Intel Xeon).", "Together these used 53 vCPU-minutes."]}}